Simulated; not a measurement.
{"material": "amorphous La₀.₆Al₀.₄O₁.₅ on GaN", "family": "amorphous insulators on GaN and silicon carbide", "design": {"channel": "GaN", "host": "La", "guest": "Al", "share": 0.4, "nitrogen": 0}, "what": "one cell of amorphous La₀.₆Al₀.₄O₁.₅", "formula": "Al16La24O60", "method": "Quenched from the melt with the learned potential PET-MAD, which also gave the vibrations, and relaxed with its cell in r²SCAN (our DFT code). The gap with vibrations is from one snapshot, so its difference from the gap at rest is noisy. A gap is at Γ. It passes over one filled level for every 20 anions, and up to as many empty ones that are spread over fewer than ten atoms. The optical permittivity is from r²SCAN in VASP.", "check_against_measurements": {"summary": "Barriers for holes were compared with 18 photoemission values from three groups, mostly of simple oxides on GaN. A change of insulator within one group's values was 0.63 eV off, against 1.03 eV for predicting no change, but among the metal oxides alone it was hardly better than predicting no change. Barriers for electrons failed the same check (1.6 eV off, no better than no change), and oxynitrides, the interface's own dipole and the other properties are unchecked.", "properties": {"barrier for holes": {"bar": "missed, with an error in a change of 0.63 eV, where 0.5 was allowed and predicting no change gives 1.03", "least_change_taken_as_resolved": "0.65 eV"}}, "failed": {"barrier for electrons": "an error in a change of 1.63 eV, against a bar of 0.50 and 1.60 for predicting no change"}}, "known_limit": "Against 12 measured cases on GaN and SiC, ten of this method's conduction edges were within about 0.8 eV, as often high as low. MgO's was about 3 eV too low, and that of an oxide of Al and Ti 1.5 eV too high. So a change in the barrier for electrons between insulators was no better than predicting none.", "caveats": ["By our own rule, a cell is partly crystallised if its cations' strongest Bragg peak is over half a perfect crystal's. Glassy ones have 0.15 to 0.4 of it, and some lie between.", "The hybrid's gaps of these glasses can miss those of real films by about 2 eV either way. Silica's is 9.9 eV against a measured 8.9 (Afanas'ev and Stesmans, 2000), and MgO's barriers on GaN are 2.3 eV for holes and 0.1 for electrons, against a measured 1.2 and 2.8 (Supardan and colleagues, 2019)."], "quench_ps": 13.8, "partly_crystallised": false, "density_g_cm3": 5.248, "optical_permittivity_zz": 3.681, "gap_ev": {"r2scan": 4.216, "hse06": 5.245, "dielectric_dependent_pbe0": 6.177, "dielectric_dependent_pbe0_with_vibrations": 5.999}, "cations": {"Al": {"anions_around": 4.125, "median_bond_angstrom": 1.768}, "La": {"anions_around": 7.167, "median_bond_angstrom": 2.498}}, "largest_force_left_ev_angstrom": 0.047, "structure_from_learned_potential": {"lattice_angstrom": [[11.4, 0.0, 0.0], [0.0, 11.4, 0.0], [0.0, 0.0, 11.4]], "sites_fractional": [["O", 0.9164, 0.5256, 0.9456], ["Al", 0.1994, 0.2751, 0.4636], ["La", 0.6336, 0.7696, 0.3878], ["Al", 0.8728, 0.8718, 0.6447], ["O", 0.2619, 0.8196, 0.5794], ["O", 0.8937, 0.9881, 0.537], ["O", 0.7675, 0.7825, 0.5771], ["Al", 0.3706, 0.1466, 0.6316], ["Al", 0.9168, 0.9417, 0.388], ["La", 0.258, 0.2028, 0.1253], ["O", 0.6217, 0.8097, 0.172], ["O", 0.2443, 0.312, 0.3244], ["Al", 0.156, 0.0482, 0.3232], ["La", 0.6659, 0.0322, 0.6032], ["O", 0.2795, 0.116, 0.7516], ["O", 0.449, 0.2913, 0.1918], ["O", 0.0158, 0.7313, 0.8957], ["O", 0.3837, 0.0529, 0.0516], ["La", 0.4255, 0.533, 0.4207], ["O", 0.0941, 0.3767, 0.5211], ["La", 0.4257, 0.9094, 0.1956], ["Al", 0.7087, 0.105, 0.3161], ["O", 0.5847, 0.4768, 0.7662], ["O", 0.4419, 0.7384, 0.051], ["O", 0.5152, 0.5108, 0.0466], ["La", 0.3791, 0.4705, 0.8027], ["O", 0.2309, 0.5616, 0.9002], ["La", 0.7068, 0.4767, 0.9266], ["O", 0.8579, 0.0618, 0.3134], ["Al", 0.1522, 0.197, 0.7838], ["O", 0.6713, 0.0649, 0.9778], ["O", 0.0823, 0.3183, 0.1298], ["La", 0.0976, 0.4085, 0.9496], ["O", 0.571, 0.2858, 0.9763], ["O", 0.5615, 0.6223, 0.5341], ["O", 0.6868, 0.6611, 0.0037], ["O", 0.4167, 0.6782, 0.7985], ["Al", 0.9509, 0.6072, 0.0747], ["O", 0.2657, 0.5379, 0.6312], ["O", 0.7707, 0.6133, 0.3749], ["O", 0.7038, 0.2038, 0.1955], ["La", 0.6063, 0.7071, 0.7089], ["La", 0.0856, 0.8751, 0.0409], ["O", 0.4032, 0.8102, 0.3863], ["La", 0.2928, 0.607, 0.1025], ["O", 0.0948, 0.5613, 0.1041], ["Al", 0.3952, 0.8805, 0.525], ["O", 0.9269, 0.7488, 0.1324], ["O", 0.3544, 0.03, 0.5345], ["Al", 0.5701, 0.6609, 0.1129], ["O", 0.9118, 0.3124, 0.3216], ["O", 0.2285, 0.7994, 0.1818], ["La", 0.1936, 0.7127, 0.7567], ["O", 0.5402, 0.6061, 0.2607], ["O", 0.1001, 0.0615, 0.1817], ["O", 0.7977, 0.945, 0.7576], ["O", 0.0075, 0.64, 0.3743], ["O", 0.5343, 0.8802, 0.8708], ["O", 0.0911, 0.1913, 0.9236], ["Al", 0.4681, 0.3653, 0.0609], ["O", 0.3283, 0.2669, 0.5468], ["O", 0.8428, 0.8217, 0.3394], ["O", 0.0386, 0.1425, 0.6936], ["O", 0.5519, 0.3754, 0.429], ["O", 0.7745, 0.2011, 0.6837], ["La", 0.7434, 0.8651, 0.014], ["La", 0.8819, 0.1182, 0.8466], ["La", 0.9351, 0.1786, 0.1503], ["La", 0.1304, 0.9833, 0.5977], ["O", 0.874, 0.5387, 0.192], ["Al", 0.8837, 0.6817, 0.2802], ["La", 0.7332, 0.4225, 0.315], ["O", 0.8018, 0.6177, 0.7571], ["Al", 0.1407, 0.4515, 0.6492], ["O", 0.5161, 0.1632, 0.6781], ["Al", 0.4138, 0.7899, 0.9066], ["O", 0.9158, 0.9915, 0.0106], ["O", 0.2562, 0.5705, 0.3032], ["Al", 0.6836, 0.2033, 0.0421], ["La", 0.4825, 0.0755, 0.889], ["O", 0.3284, 0.3585, 0.9916], ["La", 0.9113, 0.2259, 0.5113], ["O", 0.0139, 0.8128, 0.6519], ["O", 0.0321, 0.5455, 0.7157], ["O", 0.3061, 0.0611, 0.2938], ["O", 0.5355, 0.8722, 0.5862], ["O", 0.8144, 0.2685, 0.9879], ["O", 0.6994, 0.1804, 0.4525], ["La", 0.6389, 0.3461, 0.6157], ["O", 0.1187, 0.1425, 0.4455], ["O", 0.1799, 0.3472, 0.7571], ["O", 0.2658, 0.8397, 0.9043], ["La", 0.8792, 0.6055, 0.5496], ["La", 0.455, 0.1987, 0.3652], ["Al", 0.9395, 0.6201, 0.8228], ["O", 0.5832, 0.0167, 0.328], ["La", 0.1893, 0.7457, 0.3755], ["O", 0.0754, 0.9285, 0.3862], ["O", 0.8046, 0.4139, 0.5226], ["La", 0.0722, 0.4483, 0.2872]]}, "structure_after_r2scan": {"lattice_angstrom": [[11.323, -0.137, -0.098], [-0.137, 11.531, -0.034], [-0.098, -0.034, 11.454]], "sites_fractional": [["O", 0.9154, 0.5279, 0.9463], ["Al", 0.2049, 0.2784, 0.4702], ["La", 0.6304, 0.7651, 0.3874], ["Al", 0.8728, 0.8735, 0.639], ["O", 0.2608, 0.8226, 0.5775], ["O", 0.8922, 0.9879, 0.5308], ["O", 0.7657, 0.7802, 0.5744], ["Al", 0.3748, 0.1473, 0.6342], ["Al", 0.9149, 0.9405, 0.3832], ["La", 0.2572, 0.1973, 0.1164], ["O", 0.6226, 0.8092, 0.1742], ["O", 0.2558, 0.3248, 0.3373], ["Al", 0.1556, 0.0519, 0.3226], ["La", 0.6681, 0.0345, 0.6011], ["O", 0.2838, 0.1196, 0.7537], ["O", 0.4477, 0.2915, 0.1894], ["O", 0.0197, 0.7335, 0.8888], ["O", 0.379, 0.0493, 0.0476], ["La", 0.4213, 0.5238, 0.4175], ["O", 0.0949, 0.3728, 0.5252], ["La", 0.4244, 0.9121, 0.1954], ["Al", 0.7075, 0.1071, 0.3121], ["O", 0.5825, 0.474, 0.7652], ["O", 0.4409, 0.7392, 0.0493], ["O", 0.5129, 0.5114, 0.0463], ["La", 0.3762, 0.4718, 0.8057], ["O", 0.2308, 0.5612, 0.9067], ["La", 0.7017, 0.482, 0.9297], ["O", 0.852, 0.054, 0.3051], ["Al", 0.1559, 0.1966, 0.7871], ["O", 0.6693, 0.0673, 0.9821], ["O", 0.0872, 0.3168, 0.1335], ["La", 0.0955, 0.4073, 0.9526], ["O", 0.5759, 0.292, 0.9793], ["O", 0.5538, 0.6255, 0.5318], ["O", 0.6838, 0.6637, 0.0053], ["O", 0.4173, 0.6782, 0.7983], ["Al", 0.95, 0.6014, 0.0803], ["O", 0.262, 0.5377, 0.6365], ["O", 0.7655, 0.6093, 0.3731], ["O", 0.7058, 0.2084, 0.1949], ["La", 0.6047, 0.709, 0.7058], ["La", 0.0864, 0.8715, 0.0365], ["O", 0.3997, 0.8202, 0.3841], ["La", 0.2939, 0.6082, 0.1073], ["O", 0.0937, 0.5552, 0.1086], ["Al", 0.3945, 0.8853, 0.5237], ["O", 0.9323, 0.7424, 0.1354], ["O", 0.3554, 0.0331, 0.5351], ["Al", 0.5672, 0.6637, 0.1131], ["O", 0.9153, 0.3081, 0.324], ["O", 0.2276, 0.7992, 0.1787], ["La", 0.1944, 0.7124, 0.7529], ["O", 0.5237, 0.612, 0.2573], ["O", 0.0978, 0.0623, 0.1812], ["O", 0.7976, 0.9474, 0.7492], ["O", 0.0063, 0.6348, 0.3767], ["O", 0.5385, 0.879, 0.8748], ["O", 0.0975, 0.1896, 0.9267], ["Al", 0.4677, 0.3651, 0.0598], ["O", 0.3348, 0.2689, 0.5552], ["O", 0.8448, 0.8148, 0.3407], ["O", 0.0414, 0.1369, 0.6964], ["O", 0.5553, 0.374, 0.4311], ["O", 0.7808, 0.2029, 0.6829], ["La", 0.7388, 0.8675, 0.0159], ["La", 0.8842, 0.1162, 0.8462], ["La", 0.9357, 0.1782, 0.1518], ["La", 0.1309, 0.9846, 0.5951], ["O", 0.8684, 0.5343, 0.1922], ["Al", 0.8819, 0.6764, 0.2816], ["La", 0.7371, 0.4139, 0.3193], ["O", 0.7994, 0.6186, 0.7574], ["Al", 0.1358, 0.4505, 0.6535], ["O", 0.5223, 0.1605, 0.6811], ["Al", 0.4151, 0.7884, 0.9058], ["O", 0.9158, 0.986, 0.0058], ["O", 0.2532, 0.5759, 0.3081], ["Al", 0.6865, 0.2068, 0.0409], ["La", 0.4815, 0.0696, 0.888], ["O", 0.3283, 0.3529, 0.9865], ["La", 0.9147, 0.2272, 0.5151], ["O", 0.0137, 0.8154, 0.6457], ["O", 0.0286, 0.5441, 0.7169], ["O", 0.3054, 0.0649, 0.2905], ["O", 0.5359, 0.8752, 0.5858], ["O", 0.8216, 0.2643, 0.9869], ["O", 0.7025, 0.1811, 0.4488], ["La", 0.6417, 0.3444, 0.6185], ["O", 0.123, 0.1463, 0.4439], ["O", 0.174, 0.3472, 0.7604], ["O", 0.2692, 0.8404, 0.8987], ["La", 0.8774, 0.6087, 0.5494], ["La", 0.454, 0.2001, 0.3642], ["Al", 0.9387, 0.6193, 0.8236], ["O", 0.5775, 0.0229, 0.3214], ["La", 0.1865, 0.7497, 0.3729], ["O", 0.075, 0.9321, 0.3838], ["O", 0.8088, 0.4137, 0.524], ["La", 0.0777, 0.4458, 0.2918]]}, "run_times": ["r²SCAN and HSE06 on the channel's crystal in our DFT code (4 atoms): 11 s on 16 vCPUs (Intel Xeon).", "melt, quench and vibrations of the glass with PET-MAD, 6 runs (100 atoms): 806 to 864 s each on 4 vCPUs (Intel Xeon).", "r²SCAN relaxation of the glass in our DFT code, 6 runs (100 atoms): 93 to 363 s each on 16 vCPUs (AMD EPYC, Intel Xeon).", "levels of the glass in our DFT code, once with HSE06 and twice with dielectric-dependent PBE0, 6 runs (100 atoms): 216 to 385 s each on 16 vCPUs (AMD EPYC).", "melt and quench of the insulator on the channel with PET-MAD, 10 runs (282 atoms): 1,189 to 6,987 s each on 16 vCPUs (AMD EPYC).", "r²SCAN relaxation of the stack in our DFT code, 10 runs (372 atoms): 440 to 746 s each on 16 vCPUs (AMD EPYC, Intel Xeon)."]}